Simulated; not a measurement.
{"formula": "Cs2RbMoBr6", "space_group": "Fm-3m", "property": "effective masses", "method": {"name": "r²SCAN+U+rVV10 without spin–orbit coupling or phonons, as the bare bands' conductivity masses, averaged over each edge's carriers at 300 K", "program": "The DFT code and BoltzTraP2 26.3.1"}, "notes": ["The distance to the next band is the least at one k-point, among the states within 0.1 eV of the edge.", "The masses are averaged over magnetic domains.", "The moments are held in their order, which a real crystal may have lost at 300 K. Another order, even of nearly the same energy, can halve or double a heavy mass.", "These masses can depend strongly on the U, and with the same U two codes differed by a quarter in one of our tests. Real carriers in such a crystal may hop as small polarons, which are left out.", "The remaining notes are on the crystal's structure and ground state.", "r²SCAN+U+rVV10 can choose the wrong magnetic order, or give one to a crystal that really has none."], "caution": "Some of these results are doubtful; see the notes after them.", "values": {"electron_mass_mₑ": 0.99, "electron_density_of_states_mass_mₑ": 1.4, "effective_density_of_conduction_states_at_300_K_per_cm3": 4.2e+19, "distance_to_the_next_conduction_band_of_its_spin_eV": 0.11, "hole_mass_mₑ": 3.1, "hole_density_of_states_mass_mₑ": 3.7, "effective_density_of_valence_states_at_300_K_per_cm3": 1.8e+20, "distance_to_the_next_valence_band_of_its_spin_eV": 0.05}, "structure": {"cell": {"a": 11.518}, "sites": [["Cs", "8c", 0.25, 0.25, 0.25], ["Rb", "4a", 0, 0, 0], ["Mo", "4b", 0.5, 0.5, 0.5], ["Br", "24e", 0.2736, 0, 0]], "relaxed_in": "r²SCAN+U+rVV10 (U = 2.7 eV on Mo)", "starting_structure": "a calculated one from the Alexandria database"}, "ground_state": {"method": "r²SCAN+U+rVV10", "program": "dft", "energy_above_hull_meV_per_atom": 35, "magnetic_order": "antiferromagnetic"}, "notes_on_the_results": {"notes": ["The magnetic cell is twice as large as the crystal's primitive cell. That folds the bands, so the next band can be the same one, brought from another wavevector.", "The remaining notes are on the crystal's structure and ground state.", "The spins lie 8.1 Å or more apart and hardly couple, so they would be paramagnetic at all but the lowest temperatures.", "The gap in r²SCAN+U+rVV10 may be too narrow, but a U on Mo or W can also open a gap in a crystal that is really a metal."], "on_the_method": {"known_error": "We have no test on magnets or on bands as narrow as its holes', whose masses depend strongly on the functional and the U, and whose real carriers often hop as small polarons."}}, "run_times": {"this_property": ["r²SCAN+U+rVV10 single point with band energies, 6 runs (20 atoms, 64 k-points, spin-polarised): from 16 s (bands at 1 k-point) to 3.0 min (bands at 320 k-points) on 16 vCPUs, summing to 6.5 min.", "BoltzTraP2, band interpolation and Boltzmann transport (20 atoms, 18 bands, 273 irreducible k-points): 5 s on 4 vCPUs (AMD EPYC).", "Together these used 1.7 vCPU-hours."]}}